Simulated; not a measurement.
{"material": "monolayer MoSSe (S side down) on Au(111)", "family": "contacts to monolayer semiconductors", "design": {"channel": "S-down-MoSSe", "contact": "Au", "face": null}, "system": "monolayer MoSSe (S side down) on Au(111)", "channel": "MoSSe (S side down)", "contact": "Au", "contact_structure": "fcc", "contact_face": "(111)", "method": "One unstrained sheet on a slab of the contact, relaxed in r²SCAN+rVV10 by our DFT code, with 0.1 eV of Gaussian smearing, from a structure that the learned potential PET-MAD had chosen and relaxed. The Fermi level and the electrostatic potential are from r²SCAN+rVV10 single points in our DFT code. The work of separation is from r²SCAN+rVV10 single points on the whole and its two parts, in our DFT code. The free sheet's HSE06 band edges, from our DFT code, with corrections for spin–orbit coupling and the k-mesh from r²SCAN+rVV10 in VASP 6.6.1 (our patched build), are placed by the electrostatic potential at the sheet's innermost atoms. The values are the cells' weighted mean. The sheet can shift the work function even of this contact's underside, so that is taken from a single point on each bare slab, with the contact's atoms left in place, in r²SCAN+rVV10 in our DFT code. The change in the vacuum level is counted from that bare underside too, so it includes any change that the sheet makes by moving the contact's top atoms.", "check_against_measurements": {"summary": "Against published spectra of 18 monolayers on clean conductors (such as those of Bruix et al.), hole barriers were 0.20 eV off (root mean square, and 0.64 at worst), and the change from one channel to another 0.13 eV off, while three monolayer transistors' electron barriers (Xing et al. and Liu et al.) were 0.16 to 0.63 eV under the calculated ones. The change from one contact to another is much less sure: in those spectra it was 0.23 eV off, no better than predicting no change (0.20), and in devices, mostly of thicker flakes that were calculated as one sheet, it was 0.34 eV off against 0.42, a gain that rests on one laboratory's series, with only 5 of 14 large calculated changes measured at half their size or more. One more measured contact gave no result, as its relaxation didn't settle. A later comparison, with one spectrum each of MoSSe, WSSe, PtTe₂, phosphorene, arsenene and PbI₂ (such as that of Sakano et al.), was worse: their hole barriers were 0.38 eV off (0.73 for phosphorene), and a change of channel 0.41 eV, against 0.73 for predicting none. Beyond those, only the dichalcogenides of Mo and W, PtSe₂, InSe and GaSe were compared. The other properties, the metallic compounds and most of the other contacts weren't.", "properties": {"electron barrier": {"bar": "missed, with an error of 0.23 eV in a change of contact in spectra, against 0.20 for predicting no change, though it met the bar in devices and, over all the spectra, for a change of channel", "least_change_taken_as_resolved": "0.45 eV"}, "hole barrier": {"bar": "missed, with an error of 0.23 eV in a change of contact in spectra, against 0.20 for predicting no change, though it met the bar in devices and, over all the spectra, for a change of channel", "least_change_taken_as_resolved": "0.45 eV"}}, "failed": {"a barrier's change between two contacts, against spectra": "an error in a change of 0.23 eV, against a bar of 0.40 and 0.20 for predicting no change, though it beat that against devices"}}, "limits": "This is an ideal, clean and static contact to an undoped sheet, unlike a metal that is evaporated straight onto one. The free sheet's edges are moved rigidly, which leaves out the contact's screening of the gap and the mixing of their states. Barriers read from transistors can be far lower. Only pure Fe, Co and Ni have spin, and no charge density wave is looked for, though a contact's free top layer can relax into one. A thin slab's work function and the change in its vacuum level swing with its thickness, and the sheet can settle differently on each slab. Here the two slabs' changes are 0.13 eV apart (2.5% of the work function).", "notes": ["its edges are moved with the potential at its middle, so once carriers enter a band that lies on one side, the barriers can be off by about 0.3 eV"], "definitions": "The electron barrier is the sheet's conduction edge less the Fermi level, and the hole barrier the Fermi level less its valence edge. The spacing is between the two facing planes of atoms. The work of separation parts the two without letting either relax.", "free_sheet": {"structure": "Janus 2H", "lattice_A": [3.237, 3.237], "ionisation_energy_eV": 6.376, "electron_affinity_eV": 4.429}, "values": {"electron_barrier_eV": 0.45, "hole_barrier_eV": 1.497, "work_function_of_slab_underside_eV": 5.289, "vacuum_level_change_on_adding_sheet_eV": -1.133, "rigid_work_of_separation_J_per_m2": 0.634, "spacing_between_outer_planes_A": 2.848}, "cells": [{"contact_thickness": "4 planes", "contact_strains": [-0.0154, -0.0154], "area_A2": 63.51, "weight": 0.5, "values": {"electron_barrier_eV": 0.475, "hole_barrier_eV": 1.472, "work_function_of_slab_underside_eV": 5.25, "vacuum_level_change_on_adding_sheet_eV": -1.066, "rigid_work_of_separation_J_per_m2": 0.606, "spacing_between_outer_planes_A": 2.868}, "largest_force_eV_per_A": 0.004, "structure_from_learned_potential": {"cell_A": [[-1.618, 8.409, 0.0], [-6.473, -5.606, 0.0], [0.0, 0.0, 27.717]], "symbols": ["Mo", "S", "Se", "Mo", "S", "Se", "Mo", "S", "Se", "Mo", "S", "Se", "Mo", "S", "Se", "Mo", "S", "Se", "Mo", "S", "Se", "Au", "Au", "Au", "Au", "Au", "Au", "Au", "Au", "Au", "Au", "Au", "Au", "Au", "Au", "Au", "Au", "Au", "Au", "Au", "Au", "Au", "Au", "Au", "Au", "Au", "Au", "Au", "Au", "Au", "Au", "Au", "Au", "Au", "Au", "Au", "Au"], "positions_A": [[-6.46, 4.209, 19.034], [-6.46, 6.083, 17.503], [-6.459, 6.078, 20.717], [-8.079, 7.012, 19.036], [-8.085, 8.878, 17.503], [-8.081, 8.883, 20.717], [-4.844, 7.015, 19.033], [-4.84, 8.889, 17.499], [-4.842, 8.883, 20.715], [-6.463, 9.816, 19.034], [-6.46, 11.684, 17.502], [-6.46, 11.684, 20.715], [-1.609, 7.01, 19.033], [-1.603, 8.877, 17.499], [-1.605, 8.88, 20.716], [-3.222, 9.816, 19.033], [-3.216, 11.682, 17.502], [-3.225, 11.683, 20.716], [-4.842, 12.618, 19.033], [-4.848, 14.491, 17.498], [-4.844, 14.487, 20.715], [-1.053, 5.615, 14.49], [-3.221, 3.736, 14.467], [-0.536, 2.808, 14.491], [-5.382, 1.876, 14.473], [-2.692, 0.925, 14.496], [0.014, 0.016, 14.504], [-4.839, -0.94, 14.485], [-3.745, 6.538, 14.495], [-5.917, 4.681, 14.473], [-7.013, 1.557, 11.998], [-2.697, 5.295, 11.998], [-6.473, -1.246, 11.998], [-4.855, 3.426, 11.998], [-2.158, 2.492, 11.998], [-5.934, -4.049, 11.998], [-4.316, 0.623, 11.998], [-1.618, -0.311, 11.998], [-3.776, -2.18, 11.998], [-6.473, 3.114, 9.52], [-2.158, 6.852, 9.52], [-5.934, 0.311, 9.52], [-4.316, 4.983, 9.52], [-1.618, 4.049, 9.52], [-5.394, -2.492, 9.52], [-3.776, 2.18, 9.52], [-1.079, 1.246, 9.52], [-3.237, -0.623, 9.52], [-4.316, -3.737, 7.0], [-6.473, -5.606, 7.0], [-5.394, 1.869, 7.0], [-2.158, -1.869, 7.0], [-1.079, 5.606, 7.0], [-4.855, -0.934, 7.0], [-3.237, 3.737, 7.0], [-7.013, -2.803, 7.0], [-2.697, 0.934, 7.0]]}, "structure_after_dft": {"cell_A": [[-1.618, 8.409, 0.0], [-6.473, -5.606, 0.0], [0.0, 0.0, 27.717]], "symbols": ["Mo", "S", "Se", "Mo", "S", "Se", "Mo", "S", "Se", "Mo", "S", "Se", "Mo", "S", "Se", "Mo", "S", "Se", "Mo", "S", "Se", "Au", "Au", "Au", "Au", "Au", "Au", "Au", "Au", "Au", "Au", "Au", "Au", "Au", "Au", "Au", "Au", "Au", "Au", "Au", "Au", "Au", "Au", "Au", "Au", "Au", "Au", "Au", "Au", "Au", "Au", "Au", "Au", "Au", "Au", "Au", "Au"], "positions_A": [[-6.458, 4.212, 18.874], [-6.458, 6.089, 17.352], [-6.456, 6.08, 20.57], [-8.075, 7.016, 18.881], [-8.084, 8.878, 17.351], [-8.076, 8.887, 20.57], [-4.841, 7.021, 18.876], [-4.833, 8.894, 17.346], [-4.838, 8.889, 20.568], [-6.458, 9.819, 18.874], [-6.458, 11.686, 17.35], [-6.456, 11.688, 20.565], [-1.606, 7.014, 18.875], [-1.601, 8.875, 17.345], [-1.601, 8.883, 20.567], [-3.216, 9.819, 18.875], [-3.209, 11.685, 17.35], [-3.223, 11.688, 20.569], [-4.839, 12.624, 18.872], [-4.849, 14.498, 17.346], [-4.843, 14.491, 20.567], [-1.067, 5.609, 14.476], [-3.234, 3.725, 14.452], [-0.55, 2.805, 14.478], [-5.405, 1.876, 14.458], [-2.714, 0.917, 14.509], [-0.002, 0.018, 14.525], [-4.855, -0.942, 14.467], [-3.754, 6.53, 14.507], [-5.928, 4.685, 14.458], [-7.013, 1.557, 12.041], [-2.697, 5.295, 12.041], [-6.473, -1.246, 12.041], [-4.855, 3.426, 12.041], [-2.158, 2.492, 12.041], [-5.934, -4.049, 12.041], [-4.316, 0.623, 12.041], [-1.618, -0.311, 12.041], [-3.776, -2.18, 12.041], [-6.473, 3.114, 9.643], [-2.158, 6.852, 9.643], [-5.934, 0.311, 9.643], [-4.316, 4.983, 9.643], [-1.618, 4.049, 9.643], [-5.394, -2.492, 9.643], [-3.776, 2.18, 9.643], [-1.079, 1.246, 9.643], [-3.237, -0.623, 9.643], [-4.316, -3.737, 7.191], [-6.473, -5.606, 7.191], [-5.394, 1.869, 7.191], [-2.158, -1.869, 7.191], [-1.079, 5.606, 7.191], [-4.855, -0.934, 7.191], [-3.237, 3.737, 7.191], [-7.013, -2.803, 7.191], [-2.697, 0.934, 7.191]]}}, {"contact_thickness": "5 planes", "contact_strains": [-0.0154, -0.0154], "area_A2": 63.51, "weight": 0.5, "values": {"electron_barrier_eV": 0.425, "hole_barrier_eV": 1.522, "work_function_of_slab_underside_eV": 5.329, "vacuum_level_change_on_adding_sheet_eV": -1.2, "rigid_work_of_separation_J_per_m2": 0.662, "spacing_between_outer_planes_A": 2.829}, "largest_force_eV_per_A": 0.004, "structure_from_learned_potential": {"cell_A": [[-1.618, 8.409, 0.0], [-6.473, -5.606, 0.0], [0.0, 0.0, 30.191]], "symbols": ["Mo", "S", "Se", "Mo", "S", "Se", "Mo", "S", "Se", "Mo", "S", "Se", "Mo", "S", "Se", "Mo", "S", "Se", "Mo", "S", "Se", "Au", "Au", "Au", "Au", "Au", "Au", "Au", "Au", "Au", "Au", "Au", "Au", "Au", "Au", "Au", "Au", "Au", "Au", "Au", "Au", "Au", "Au", "Au", "Au", "Au", "Au", "Au", "Au", "Au", "Au", "Au", "Au", "Au", "Au", "Au", "Au", "Au", "Au", "Au", "Au", "Au", "Au", "Au", "Au", "Au"], "positions_A": [[-6.461, 4.207, 21.508], [-6.461, 6.08, 19.977], [-6.46, 6.075, 23.191], [-8.08, 7.01, 21.51], [-8.085, 8.875, 19.977], [-8.081, 8.88, 23.191], [-4.845, 7.012, 21.507], [-4.84, 8.886, 19.973], [-4.842, 8.88, 23.19], [-6.463, 9.813, 21.508], [-6.461, 11.681, 19.977], [-6.461, 11.682, 23.19], [-1.609, 7.008, 21.507], [-1.603, 8.874, 19.973], [-1.606, 8.878, 23.19], [-3.222, 9.813, 21.507], [-3.217, 11.68, 19.976], [-3.226, 11.681, 23.191], [-4.843, 12.615, 21.506], [-4.848, 14.488, 19.972], [-4.845, 14.484, 23.19], [-1.052, 5.614, 16.962], [-3.22, 3.736, 16.938], [-0.536, 2.808, 16.963], [-5.382, 1.876, 16.944], [-2.692, 0.925, 16.966], [0.014, 0.015, 16.974], [-4.839, -0.941, 16.956], [-3.745, 6.537, 16.966], [-5.917, 4.68, 16.944], [-7.013, 1.557, 14.466], [-2.697, 5.295, 14.466], [-6.473, -1.246, 14.466], [-4.855, 3.426, 14.466], [-2.158, 2.492, 14.466], [-5.934, -4.049, 14.466], [-4.316, 0.623, 14.466], [-1.618, -0.311, 14.466], [-3.776, -2.18, 14.466], [-6.473, 3.114, 12.0], [-2.158, 6.852, 12.0], [-5.934, 0.311, 12.0], [-4.316, 4.983, 12.0], [-1.618, 4.049, 12.0], [-5.394, -2.492, 12.0], [-3.776, 2.18, 12.0], [-1.079, 1.246, 12.0], [-3.237, -0.623, 12.0], [-4.316, -3.737, 9.525], [-6.473, -5.606, 9.525], [-5.394, 1.869, 9.525], [-2.158, -1.869, 9.525], [-1.079, 5.606, 9.525], [-4.855, -0.934, 9.525], [-3.237, 3.737, 9.525], [-7.013, -2.803, 9.525], [-2.697, 0.934, 9.525], [-3.776, -2.18, 7.0], [-5.934, -4.049, 7.0], [-4.855, 3.426, 7.0], [-1.618, -0.311, 7.0], [-7.013, 1.557, 7.0], [-4.316, 0.623, 7.0], [-2.697, 5.295, 7.0], [-6.473, -1.246, 7.0], [-2.158, 2.492, 7.0]]}, "structure_after_dft": {"cell_A": [[-1.618, 8.409, 0.0], [-6.473, -5.606, 0.0], [0.0, 0.0, 30.191]], "symbols": ["Mo", "S", "Se", "Mo", "S", "Se", "Mo", "S", "Se", "Mo", "S", "Se", "Mo", "S", "Se", "Mo", "S", "Se", "Mo", "S", "Se", "Au", "Au", "Au", "Au", "Au", "Au", "Au", "Au", "Au", "Au", "Au", "Au", "Au", "Au", "Au", "Au", "Au", "Au", "Au", "Au", "Au", "Au", "Au", "Au", "Au", "Au", "Au", "Au", "Au", "Au", "Au", "Au", "Au", "Au", "Au", "Au", "Au", "Au", "Au", "Au", "Au", "Au", "Au", "Au", "Au"], "positions_A": [[-6.459, 4.21, 21.301], [-6.458, 6.088, 19.78], [-6.455, 6.078, 22.998], [-8.075, 7.014, 21.308], [-8.085, 8.875, 19.779], [-8.076, 8.885, 22.998], [-4.84, 7.019, 21.303], [-4.833, 8.893, 19.774], [-4.838, 8.887, 22.996], [-6.458, 9.816, 21.302], [-6.458, 11.684, 19.778], [-6.456, 11.686, 22.992], [-1.606, 7.013, 21.302], [-1.601, 8.872, 19.773], [-1.601, 8.881, 22.995], [-3.217, 9.817, 21.302], [-3.208, 11.684, 19.778], [-3.223, 11.686, 22.997], [-4.838, 12.622, 21.3], [-4.85, 14.497, 19.774], [-4.842, 14.489, 22.995], [-1.066, 5.609, 16.942], [-3.235, 3.723, 16.916], [-0.552, 2.805, 16.945], [-5.406, 1.878, 16.923], [-2.717, 0.915, 16.977], [-0.002, 0.02, 16.994], [-4.855, -0.943, 16.933], [-3.752, 6.528, 16.975], [-5.927, 4.686, 16.923], [-7.013, 1.557, 14.49], [-2.697, 5.295, 14.49], [-6.473, -1.246, 14.49], [-4.855, 3.426, 14.49], [-2.158, 2.492, 14.49], [-5.934, -4.049, 14.49], [-4.316, 0.623, 14.49], [-1.618, -0.311, 14.49], [-3.776, -2.18, 14.49], [-6.473, 3.114, 12.087], [-2.158, 6.852, 12.087], [-5.934, 0.311, 12.087], [-4.316, 4.983, 12.087], [-1.618, 4.049, 12.087], [-5.394, -2.492, 12.087], [-3.776, 2.18, 12.087], [-1.079, 1.246, 12.087], [-3.237, -0.623, 12.087], [-4.316, -3.737, 9.679], [-6.473, -5.606, 9.679], [-5.394, 1.869, 9.679], [-2.158, -1.869, 9.679], [-1.079, 5.606, 9.679], [-4.855, -0.934, 9.679], [-3.237, 3.737, 9.679], [-7.013, -2.803, 9.679], [-2.697, 0.934, 9.679], [-3.776, -2.18, 7.211], [-5.934, -4.049, 7.211], [-4.855, 3.426, 7.211], [-1.618, -0.311, 7.211], [-7.013, 1.557, 7.211], [-4.316, 0.623, 7.211], [-2.697, 5.295, 7.211], [-6.473, -1.246, 7.211], [-2.158, 2.492, 7.211]]}}], "notes_on_the_results": {"notes": ["the sheet is polar, so its ionisation energy and affinity are those of the side that faces the contact; on the free sheet's far side the vacuum level differs from that side's by −0.74 eV, in r²SCAN+rVV10"]}, "run_times": ["starting structure from the learned potential PET-MAD, 2 runs (57 to 66 atoms): 30 to 33 s each on 16 vCPUs (AMD EPYC).", "r²SCAN+rVV10 relaxation in our DFT code, 2 runs (57 to 66 atoms): 529 to 930 s each on 16 vCPUs (AMD EPYC).", "r²SCAN+rVV10 single point in our DFT code, 2 runs (57 to 66 atoms): 144 to 217 s each on 16 vCPUs (AMD EPYC).", "r²SCAN+rVV10 single points on the whole and its two parts in our DFT code, 2 runs (57 to 66 atoms): 215 to 293 s each on 16 vCPUs (AMD EPYC).", "single point in r²SCAN+rVV10, in our DFT code, 2 runs (36 to 45 atoms): 100 to 152 s each on 8 vCPUs (AMD EPYC, Intel Xeon)."]}